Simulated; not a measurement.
{"molecule": "Ta(SH)2", "what": "How bis(sulfanyl)tantalum ionises, takes up an electron and breaks into ions, in the gas", "formula": "H2S2Ta", "ligands": {"SH": "sulfanyl"}, "about": "Each species is calculated as one molecule in vacuum, in its lowest form found. Molecules are chosen to fill series, and some have never been made.", "series": ["The ions of M(SH)2, in the gas", "The ions of TaX2, in the gas", "The ions of Ta(SH)ₙ, in the gas", "Ions by the loss of SH from M(SH)2, in the gas", "Ions by the loss of X from TaX2, in the gas", "Ions by the loss of SH from Ta(SH)ₙ, in the gas"], "method": {"program": "PySCF 2.15.1, with density fitting. Our own code converges most of its orbitals, by direct minimisation, moves the atoms, and does some of its sums in a faster order.", "structures": "Relaxed in ωB97X-D3(BJ) and def2-TZVP (def2-SVP on C and H past 12 atoms), with core potentials beyond Kr, and with diffuse s and p functions for an anion. Differences of its forces gave the harmonic vibrations. Hirshfeld's charges and spins rest on spherical, spin-restricted Hartree–Fock atoms in their ground configurations, with fractional fillings.", "search": "A neutral's shapes, conformers and spins were searched with the learned potential OrbMol-v2, and then with DFT. Each ion was relaxed in its likely spins, first in def2-SVP, from the neutral's structure, from forms that the potential proposed and, with up to 8 atoms, from stretched and bent ones. It's the lowest form that any start reached, even if its bonds changed. Other isomers weren't searched for, and may lie lower.", "energies": "Differences of single points on those structures, with all electrons and scalar relativity (X2C), in x2c-TZVPPall with diffuse s, p and d functions (on H, x2c-TZVPall with a diffuse s). Each electronic state is the lowest found in ωB97X-D3(BJ), and the other methods start from it. Open shells are unrestricted, and so is a singlet where that was found to lower it. The main method is ωB97M-V, whose VV10 term is added after convergence, and B2GP-PLYP is a double hybrid. Each species has the spin that is lowest in ωB97M-V, unless all three other functionals put another lower. PBE0, and r²SCAN more so, tend to spread a hole or an extra electron too widely, which makes such ions too stable. An anion counts only if it holds its electron, in ωB97M-V and at its own structure, since the energy of one that doesn't depends on the basis.", "CCSD(T)": "On BHandHLYP's determinant of the same state, in x2c-QZVPPall with diffuse s to f functions (on H, x2c-TZVPPall with diffuse s and p). The empty orbitals are cut to the natural ones with fillings over about 10⁻⁴, and MP2 adds the rest. The valence is correlated, with the outer core of groups 1 to 12 and the filled d shell of groups 13 and 14. It isn't extrapolated to a complete basis.", "shared_terms": "Every method's value includes the same spin–orbit shift, from two-component X2C with Boettger's screening, in a split-valence basis, with 30% exact and 70% non-collinear Slater exchange, whose spin part is scaled where a transition metal's spin would otherwise change. In tests that scaling itself lowered a state by up to 0.14 eV (2% of an ionisation energy), and which states had it isn't recorded. The shift can also miss much of a degenerate level's lowering, which matters most in small radicals of heavy metals. Adiabatic values and thresholds are for 0 K, with the same unscaled zero-point energies. Vertical ones have none. An affinity is positive where the anion lies below the neutral.", "neutrals_whose_search_was_refined_in_PBE0-D3(BJ)_in_dft": ["SH"]}, "checks_against_measurements": ["On 24 measured vertical ionisation energies of transition metals' compounds (d⁰ and d¹⁰ halides and oxides, metallocenes and two carbonyls), ωB97M-V is off by a mean of 0.22 eV (2.3%), which passes the limit of 5% that was set beforehand, as do its trends. It had no case like this one, so this counts as unchecked.", "On 23 measured adiabatic ionisation energies of transition metals' compounds (small oxides, carbonyls, Cp compounds and three monofluorides), ωB97M-V is off by a mean of 0.22 eV (2.9%), which passes the limit of 5% that was set beforehand, as do its trends. It had no case like this one, so this counts as unchecked.", "On 36 measured adiabatic electron affinities of transition metals' compounds (mostly oxides and carbonyls, with only two halides), ωB97M-V is off by a mean of 0.20 eV (9.8%), which passes the limit of 12% that was set beforehand, as do its trends. It had no case like this one, so this counts as unchecked.", "On 14 measured vertical detachment energies (two thirds of them of metal halides' closed-shell anions), ωB97M-V is off by a mean of 0.13 eV (2.7%), but that is too few to judge. It gave no value for 1 more. Its mean signed error is -2.0%, and its largest is 0.22 eV. Its differences between related molecules are 17% off, and 5 of the 5 that are clearly not zero have the right sign. The other methods' mean errors are PBE0-D3(BJ) 11.1% on 14, r²SCAN-D4 15.0% on 14, B2GP-PLYP-D3(BJ) 5.4% on 14, CCSD(T) 1.2% on 14.", "On 16 measured thresholds of dissociative ionisation (of halomethanes, three hydrides and three carbonyls), ωB97M-V is off by a mean of 0.25 eV (2.1%), which passes the limit of 3% that was set beforehand, as do its trends. It had no case like this one, so this counts as unchecked.", "Vertical affinities and the other thresholds have no check of their own."], "check_of_the_search": "120 of these molecules, of up to 25 atoms, were drawn at random and calculated again from other starts, with twice the search. Of 63 main-group ones, 59 kept their ionisation energies and adiabatic affinity within 0.05 eV (about 0.5% of an ionisation energy), and in 1 a value changed by over 0.2 eV or only one search found the ion. Of 57 with a transition metal, 54 kept their ionisation energies and adiabatic affinity within 0.05 eV (about 0.5% of an ionisation energy), and in none a value changed by over 0.2 eV or only one search found the ion.", "check_in_a_second_code": "Psi4 1.11 repeated ωB97M-V's single points for 56 small molecules drawn at random, from its own first guess and with no search for the electronic state. Of 99 adiabatic ionisation energies and affinities, 88 agree within 0.02 eV (about 0.2% of an ionisation energy, or 1% of an affinity), and 9 differ by over 0.1 eV. In 8 of those Psi4's total energies are the higher, as they would be if it stopped in a higher state. The median difference is 0.3 meV. ", "doubts": ["Some of these results are doubtful; see the notes after them."], "ionisation": {"vertical_ionisation_energy": {"eV": {"ωB97M-V": 7.58, "PBE0-D3(BJ)": 7.35, "r²SCAN-D4": 7.35, "B2GP-PLYP-D3(BJ)": 7.37, "CCSD(T)": 7.51}, "agreement": "They agree on its sign, and span 0.23 eV (3% of ωB97M-V's).", "of_which_eV": {"spin–orbit": 0.07}}, "adiabatic_ionisation_energy": {"the_ion_is": "rearranged", "eV": {"ωB97M-V": 6.45, "PBE0-D3(BJ)": 6.17, "r²SCAN-D4": 6.11, "B2GP-PLYP-D3(BJ)": 5.84, "CCSD(T)": 6.08}, "agreement": "They agree on its sign, and span 0.61 eV (9% of ωB97M-V's).", "of_which_eV": {"zero-point": 0.04, "spin–orbit": 0.16}}, "the_ion's_relaxation_from_the_neutral's_structure_in_ωB97M-V_eV": -1.25, "the_orbital_that_is_emptied_in_ωB97M-V": {"percent_on": {"Ta 5d": 50, "Ta 6s": 43, "H 1s": 4}, "rms_radius_Å": 1.7, "without_that_electron_it_is_a": "triplet"}, "notes": ["Ta(SH)2⁺ has 1 stretched or broken S–H bond (2.84 Å) and 1 new Ta–H contact at a bonding distance (1.73 Å).", "A spectrum is unlikely to show the adiabatic value, since that form is so unlike the neutral, and a barrier may lie between them.", "In the search's def2-SVP, the lowest form with the neutral's bonds is a triplet 0.8 eV higher, which may not be a minimum."]}, "attachment": {"vertical_electron_affinity": {"eV": {"ωB97M-V": 1.13, "PBE0-D3(BJ)": 1.16, "r²SCAN-D4": 1.02, "B2GP-PLYP-D3(BJ)": 1.18, "CCSD(T)": 1.22}, "agreement": "They agree on its sign, and span 0.20 eV (18% of ωB97M-V's).", "of_which_eV": {"spin–orbit": -0.12}}, "adiabatic_electron_affinity": {"eV": {"ωB97M-V": 1.3, "PBE0-D3(BJ)": 1.26, "r²SCAN-D4": 1.1, "B2GP-PLYP-D3(BJ)": 1.32, "CCSD(T)": 1.37}, "agreement": "They agree on its sign, and span 0.27 eV (21% of ωB97M-V's).", "of_which_eV": {"zero-point": 0.03, "spin–orbit": -0.12}}, "anion's_vertical_detachment_energy": {"eV": {"ωB97M-V": 1.68, "PBE0-D3(BJ)": 1.4, "r²SCAN-D4": 1.3, "B2GP-PLYP-D3(BJ)": 1.58, "CCSD(T)": 1.64}, "agreement": "They agree on its sign, and span 0.38 eV (23% of ωB97M-V's).", "of_which_eV": {"spin–orbit": 0.04}}, "the_ion's_relaxation_from_the_neutral's_structure_in_ωB97M-V_eV": -0.14, "the_extra_electron's_orbital_in_the_relaxed_anion_in_ωB97M-V": {"percent_on": {"Ta 6s": 50, "Ta 5d": 39, "H 1s": 4, "beyond the free atoms' filled and partly filled shells": 4}, "rms_radius_Å": 2.1, "without_that_electron_it_is_a": "quartet"}}, "breaking": {"a_threshold_is": "The least energy that an electron has to bring, for two parts at rest in their lowest forms. An ion can appear later than that, since no barrier or rate of breaking is calculated, and attachment happens only at the molecule's resonances, which aren't calculated either. A negative threshold means that the step gives out energy. To break a bond into neutrals or an ion pair, an electron usually has to excite the molecule first, which can take several eV more than the energy given. Only the breaks that are listed were calculated, and another, such as one within a ligand or the loss of H2 or HX, may need less.", "breaks": [{"parts": [{"species": "Ta(SH)", "name": "(sulfanyl)tantalum", "spins": {"Ta(SH)": "triplet", "Ta(SH)⁺": "quartet", "Ta(SH)⁻": "quartet"}, "in_ωB97M-V_eV": {"adiabatic ionisation energy": 7.26, "adiabatic electron affinity": 0.95}}, {"species": "SH", "name": "sulfanyl radical", "spins": {"SH": "doublet", "SH⁺": "triplet", "SH⁻": "singlet"}, "in_ωB97M-V_eV": {"adiabatic ionisation energy": 10.39, "adiabatic electron affinity": 2.27}}], "thresholds": [{"bond dissociation energy at 0 K": "Ta(SH)2 → Ta(SH) + SH", "eV": {"ωB97M-V": 4.0, "PBE0-D3(BJ)": 3.99, "r²SCAN-D4": 4.02, "B2GP-PLYP-D3(BJ)": 4.05, "CCSD(T)": 3.98}, "agreement": "They agree on its sign, and span 0.07 eV (2% of ωB97M-V's).", "of_which_eV": {"zero-point": -0.07, "spin–orbit": -0.15}}, {"dissociative ionisation": "e⁻ + Ta(SH)2 → Ta(SH)⁺ + SH + 2 e⁻", "eV": {"ωB97M-V": 11.26, "PBE0-D3(BJ)": 11.02, "r²SCAN-D4": 11.07, "B2GP-PLYP-D3(BJ)": 11.15, "CCSD(T)": 11.21}, "agreement": "They agree on its sign, and span 0.24 eV (2% of ωB97M-V's).", "of_which_eV": {"zero-point": -0.07, "spin–orbit": 0.03}, "dissociation_energy_of_Ta(SH)2⁺_into_these_in_ωB97M-V_eV": 4.8}, {"dissociative ionisation": "e⁻ + Ta(SH)2 → Ta(SH) + SH⁺ + 2 e⁻", "eV": {"ωB97M-V": 14.38, "PBE0-D3(BJ)": 14.35, "r²SCAN-D4": 14.39, "B2GP-PLYP-D3(BJ)": 14.34, "CCSD(T)": 14.33}, "agreement": "They agree on its sign, and span 0.06 eV (0% of ωB97M-V's).", "of_which_eV": {"zero-point": -0.08, "spin–orbit": -0.13}, "dissociation_energy_of_Ta(SH)2⁺_into_these_in_ωB97M-V_eV": 7.93}, {"dissociative attachment": "e⁻ + Ta(SH)2 → Ta(SH)⁻ + SH", "eV": {"ωB97M-V": 3.05, "PBE0-D3(BJ)": 2.97, "r²SCAN-D4": 3.1, "B2GP-PLYP-D3(BJ)": 3.14, "CCSD(T)": 2.91}, "agreement": "They agree on its sign, and span 0.23 eV (8% of ωB97M-V's).", "of_which_eV": {"zero-point": -0.09, "spin–orbit": -0.09}, "dissociation_energy_of_Ta(SH)2⁻_into_these_in_ωB97M-V_eV": 4.34}, {"dissociative attachment": "e⁻ + Ta(SH)2 → Ta(SH) + SH⁻", "eV": {"ωB97M-V": 1.73, "PBE0-D3(BJ)": 1.8, "r²SCAN-D4": 1.81, "B2GP-PLYP-D3(BJ)": 1.87, "CCSD(T)": 1.74}, "agreement": "They agree on its sign, and span 0.14 eV (8% of ωB97M-V's).", "of_which_eV": {"zero-point": -0.08, "spin–orbit": -0.13}, "dissociation_energy_of_Ta(SH)2⁻_into_these_in_ωB97M-V_eV": 3.03}, {"ion pair": "e⁻ + Ta(SH)2 → Ta(SH)⁺ + SH⁻ + e⁻", "eV": {"ωB97M-V": 8.99, "PBE0-D3(BJ)": 8.83, "r²SCAN-D4": 8.86, "B2GP-PLYP-D3(BJ)": 8.97, "CCSD(T)": 8.96}, "agreement": "They agree on its sign, and span 0.16 eV (2% of ωB97M-V's).", "of_which_eV": {"zero-point": -0.08, "spin–orbit": 0.05}}]}], "notes": ["In ωB97M-V the lowest dissociative ionisation here is e⁻ + Ta(SH)2 → Ta(SH)⁺ + SH + 2 e⁻, at 11.26 eV. It's the lowest in the other methods too.", "In ωB97M-V the lowest dissociative attachment here is e⁻ + Ta(SH)2 → Ta(SH) + SH⁻, at 1.73 eV. It's the lowest in the other methods too."]}, "structures": [{"species": "Ta(SH)2", "spin": "doublet", "⟨S²⟩_in_ωB97M-V": 0.87, "spins_relaxed": ["doublet", "quartet"], "electronic_energies_of_other_low_spins_over_this_one_eV": {"quartet": {"ωB97M-V": 0.19, "PBE0-D3(BJ)": -0.07, "r²SCAN-D4": -0.01, "B2GP-PLYP-D3(BJ)": 0.07}}, "starts_relaxed": {"by the learned potential": 66, "by DFT": 13}, "in_ωB97X-D3(BJ)": {"parts": [{"part": "Ta", "count": 1, "Hirshfeld_charge_e": 0.22, "Hirshfeld_spin": 0.99}, {"part": "SH", "count": 2, "distances_Å": {"Ta–S": 2.303}, "Hirshfeld_charge_e": -0.11, "Hirshfeld_spin": 0.01}], "angles_degrees": {"S–Ta–S": [145]}, "zero_point_energy_eV": 0.467, "harmonic_wavenumbers_cm⁻¹": "86 149 263 341 367 576 746 2496 2500", "atoms_Å": "Ta 0.000 0.000 0.000; S -0.900 -1.896 -0.948; H -0.436 -2.452 0.217; S 0.312 2.267 -0.260; H 0.901 2.120 0.970"}}, {"species": "Ta(SH)2⁺", "spin": "singlet", "spins_relaxed": ["singlet", "triplet"], "starts_relaxed": {"by the learned potential": 44, "by DFT": 12}, "in_ωB97X-D3(BJ)": {"parts": [{"part": "Ta", "count": 1, "Hirshfeld_charge_e": 0.88}, {"part": "SH", "count": 1, "distances_Å": {"Ta–S": 2.257}, "Hirshfeld_charge_e": 0.16}, {"part": "SH", "count": 1, "distances_Å": {"Ta–S": 2.075}, "Hirshfeld_charge_e": -0.04}], "angles_degrees": {"S–Ta–S": [99]}, "zero_point_energy_eV": 0.502, "harmonic_wavenumbers_cm⁻¹": "157 387 436 518 612 652 676 2029 2638", "atoms_Å": "Ta 0.000 0.000 0.000; S 1.359 -1.794 0.163; H 0.288 -2.625 0.118; S 1.415 1.494 0.265; H -0.572 -0.004 1.630"}}, {"species": "Ta(SH)2⁻", "spin": "triplet", "⟨S²⟩_in_ωB97M-V": 2.02, "spins_relaxed": ["singlet", "triplet", "quintet"], "electronic_energies_of_other_low_spins_over_this_one_eV": {"singlet": {"ωB97M-V": 0.3, "PBE0-D3(BJ)": 0.19, "r²SCAN-D4": -0.09, "B2GP-PLYP-D3(BJ)": 0.18, "note": "This is a mixture of spins (⟨S²⟩ is 0.98 in ωB97M-V), so the pure singlet's gap may differ much. It's probably about twice as large."}, "quintet": {"ωB97M-V": 0.54, "PBE0-D3(BJ)": 0.13, "r²SCAN-D4": 0.04, "B2GP-PLYP-D3(BJ)": 0.48}}, "starts_relaxed": {"by the learned potential": 66, "by DFT": 16}, "in_ωB97X-D3(BJ)": {"parts": [{"part": "Ta", "count": 1, "Hirshfeld_charge_e": -0.32, "Hirshfeld_spin": 1.95}, {"part": "SH", "count": 2, "distances_Å": {"Ta–S": 2.379}, "Hirshfeld_charge_e": -0.34, "Hirshfeld_spin": 0.03}], "angles_degrees": {"S–Ta–S": [164]}, "zero_point_energy_eV": 0.433, "harmonic_wavenumbers_cm⁻¹": "68 86 134 288 323 539 676 2430 2448", "atoms_Å": "Ta 0.000 0.000 0.000; S -0.713 -2.189 -0.600; H -0.428 -2.306 0.742; S 0.816 2.237 -0.035; H 0.136 2.178 1.158"}}], "notes_on_the_results": {"doubts": ["ωB97M-V is 0.37 eV from CCSD(T) for the adiabatic ionisation energy, so the main value is unsure.", "The methods disagree on the spin of Ta(SH)2: the quartet is lower in PBE0-D3(BJ), by up to 0.07 eV. The relaxed Ta(SH)2 is taken as the doublet in every method.", "In the reference determinant of B2GP-PLYP-D3(BJ), Ta(SH)2 is a mixture of spins (⟨S²⟩ is 1.29, against 0.75 for a pure doublet), which makes B2GP-PLYP-D3(BJ) less sure.", "The methods disagree on the spin of Ta(SH)2⁻: the singlet is lower in r²SCAN-D4, by up to 0.09 eV. The relaxed Ta(SH)2⁻ is taken as the triplet in every method.", "The methods disagree on the spin of Ta(SH): the quintet is lower in PBE0-D3(BJ), by up to 0.05 eV. The relaxed Ta(SH) is taken as the triplet in every method.", "In the reference determinant of B2GP-PLYP-D3(BJ), Ta(SH) is a mixture of spins (⟨S²⟩ is 2.32, against 2.00 for a pure triplet), which makes B2GP-PLYP-D3(BJ) less sure."]}, "run_times": ["search over shapes, conformers and spins, with the learned potential OrbMol-v2, 2 runs (3 to 5 atoms): 11 to 29 s each on 4 vCPUs (AMD EPYC).", "ωB97X-D3(BJ) relaxations of a neutral species, with its vibrations, and its single points in four functionals and with spin–orbit coupling, and its ions at that structure, its Hartree–Fock orbitals and its dipole in small fields, in PySCF, 3 runs (2 to 5 atoms): 40 to 1,252 s each on 4 vCPUs (AMD EPYC, Intel Xeon).", "CCSD(T) in a quadruple-zeta basis, in PySCF, 6 runs (5 atoms): 95 to 516 s each on 8 vCPUs (AMD EPYC).", "search over the ions' shapes, conformers and spins, with the learned potential OrbMol-v2, 2 runs (3 to 5 atoms): 11 to 43 s each on 4 vCPUs (AMD EPYC).", "ωB97X-D3(BJ) relaxations of a cation, with its vibrations, and its single points in four functionals and with spin–orbit coupling, in PySCF, 3 runs (2 to 5 atoms): 25 to 653 s each on 4 vCPUs (AMD EPYC).", "ωB97X-D3(BJ) relaxations of an anion, with its vibrations, and its single points in four functionals and with spin–orbit coupling, in PySCF, 3 runs (2 to 5 atoms): 28 to 1,594 s each on 4 vCPUs (AMD EPYC).", "CCSD(T) in a quadruple-zeta basis, in PySCF, 6 runs (2 to 3 atoms): 8 to 337 s each on 4 vCPUs (AMD EPYC)."]}